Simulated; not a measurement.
{"formula": "CaHf(SO4)3", "space_group": "R3c", "property": "refractive index and optical absorption", "method": {"name": "r²SCAN by independent particles, moved to HSE06's gap, without excitons, local fields, phonons or spin–orbit coupling", "program": "dft", "known_error": "In our tests on 54 crystals with direct gaps over 1.2 eV, it missed the refractive index measured below the gap by 3% on average, while Abbe numbers were about a quarter too high, and absorption near the edge was often only half the measured."}, "notes": ["The onsets share the error of HSE06's gap. In our tests on 19 crystals other than halides to which it gave over 6 eV, HSE06 missed the measured gap, mostly an edge of absorption, by 0.65 eV on average, and was usually too narrow.", "The remaining notes are on the crystal's structure and ground state.", "The gap in r²SCAN is typically 20 to 30% too narrow, by our tests."], "caution": "Some of these results are doubtful; see the notes after them.", "structure": {"cell": {"a": 8.948, "c": 23.542}, "sites": [["Ca", "6a", 0, 0, -0.0015], ["Hf", "6a", 0, 0, 0.2103], ["S", "18b", 0.0702, 0.3718, 0.2763], ["O", "18b", 0.0279, 0.207, 0.5617], ["O", "18b", 0.0786, 0.2126, 0.2616], ["O", "18b", 0.0914, 0.4363, 0.6277], ["O", "18b", 0.194, 0.452, 0.3253]], "relaxed_in": "r²SCAN", "starting_structure": "a calculated one from the Materials Project"}, "values": {"refractive_index_at_long_wavelengths": 1.56, "electronic_permittivity": 2.42, "refractive_index_at_589_nm": 1.57, "birefringence_at_long_wavelengths": 0.001, "birefringence_at_589_nm": 0.001, "abbe_number": 60, "onset_of_direct_absorption_at_1_per_μm_eV": 6.73, "onset_above_band_gap_eV": 0.04, "onset_of_direct_absorption_at_10_per_μm_eV": 6.93, "direct_absorption_at_589_nm_per_μm": 0, "efficiency_of_an_ideal_solar_cell_0.5_μm_thick_by_direct_absorption_percent": 0.0}, "ground_state": {"method": "r²SCAN", "program": "dft", "energy_above_hull_meV_per_atom": 0, "magnetic_order": "none"}, "notes_on_the_results": {"notes": ["Every transition is moved up by 1.27 eV, which makes the least direct gap 6.72 eV, as in HSE06. The band gap in HSE06 is 6.69 eV, and without phonons nothing is absorbed between the two.", "The transition across r²SCAN's least direct gap, at Γ, is weak: its Kane energy 2|p|²/m is 0.07 eV, as a mean over polarisations (0.04 across c and 0.14 along c). Several states lie at each end, and the Kane energy is summed over those at one end. The first transition at that point whose mean Kane energy is 1 eV or more lies 0.41 eV higher.", "The polarisations' onsets lie close together: their spread, from where one reaches 1 per μm to where all do, is 0.03 eV.", "Up to 14 eV, the mean ε₂, smoothed, has peaks of 2.5 at 7.4 eV, 1.8 at 9.8 eV and 3.0 at 12.3 eV.", "Spin–orbit coupling, which is left out, narrows the least direct gap by 0.09 eV, and may move the onsets by as much."]}, "run_times": {"this_property": ["HSE06 single point with band energies (34 atoms, 16 k-points, bands at 2 k-points): 70 s on 16 vCPUs (AMD EPYC).", "r²SCAN single point with independent-particle optics, 2 runs (34 atoms, 50 k-points): 67 s (1 k-point for the optics, 88 empty bands) and 17 min (131 empty bands) on 4 vCPUs (AMD EPYC).", "Together these used 92 vCPU-minutes."]}}